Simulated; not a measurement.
{"material": "AlN with Er on 25% of the cation sites, stress-free", "wanted": "its permittivity, stiffness and piezoelectric constants", "series": ["AlN with 12 X on cation sites, in a cell of 48 formula units, stress-free: the element X changes", "AlN with n Er on cation sites, in a cell of 48 formula units, stress-free: the number n changes"], "method": "Plane-wave PAW DFT in our DFT code, at 0 K, in a neutral periodic cell of 48 formula units, Al36Er12N48, with a smooth cutoff centred at 570 eV (510 in HSE06). Structures were searched with the learned potential PET-MAD, and relaxed on the forces of r²SCAN+rVV10. The cations are in one fixed quasi-random arrangement. The cell's a and c are relaxed, and it keeps its hexagonal shape. The 4f shell of Er is held in the core. Values in r²SCAN, PBEsol, LDA and HSE06 are each relaxed again in that functional, on its own lattice. Gaps are between the last filled and the first empty level on four k-points that include Γ, after a search for lower electronic states. Optical permittivities and Born charges are by perturbation theory, on k-points that our DFT code refines. The ions' harmonic response, the stiffness and the Berry phases are by finite differences on the k-point (¼, ¼, ¼), and in HSE06 on those four points.", "definitions": "Permittivities are relative and at fixed strain, stiffnesses are at fixed field, and piezoelectric constants are the proper ones. All are those of one domain, with no part from moving walls, hopping defects or a change of phase. Axis 3 is c, from a cation to the anion that it bonds along c, and the tensors are averaged about it. d33f = e33/C33 and e31f = e31 − e33·C13/C33 are a clamped film's, kt² = e33²/(e33² + ε₀·ε33·C33), and the sound speed is the longitudinal one at open circuit. The effective polar frequency is that at which one vibration with all the Born charges' strength would give the ions' part of the permittivity. The shifts are means along axis 3, for a field or a strain along it, and linearity is tested only there. Coordinations are Hoppe's effective ones.", "known_errors": ["Mean errors of r²SCAN+rVV10 against measurements at room temperature, with marks that were set beforehand: undoped wurtzites' stiffness, 5% on 15 values (mark 10%); undoped wurtzites' piezoelectric constants, 17% on 6 values (mark 20%); undoped wurtzites' static permittivity, 8% on 5 values (mark 15%); AlScN's stiffness, 5% on 14 values (mark 10%) and 8% on 6 changes with doping (mark 50%); AlScN's piezoelectric constants e, 10% on 11 values (mark 20%) and 22% on 2 changes with doping (mark 50%); AlScN's piezoelectric constants d, 13% on 7 values (mark 30%); d33 in wurtzite alloys other than AlScN, 57% on 4 values (mark 30%), which misses; their gain in d33, 37% on 6 changes with doping (mark 50%); AlN alloys' coupling, 36% on 7 values (mark 30%) and 65% on 2 changes with doping (mark 50%), which misses; AlN alloys' sound speed, 6% on 5 values (mark 7%) and 20% on 3 changes with doping (mark 50%); AlN alloys' static permittivity, 19% on 8 values (mark 20%); wurtzites' optical permittivity, 12% on 11 values (mark 10%) and 37% on 5 changes with doping (mark 50%), which misses.", "For AlN and its alloys alone, the sizes were off by these amounts: static permittivity −35 to +15% (9 values); constants e −13 to +24% (14 values); constants d −22 to +28% (9 values); coupling −4 to +94% (7 values); stiffness −16 to +14% (19 values); optical permittivity −6 to −3% (3 values).", "Most alloys' measured values are films' or resonators', and laboratories differ by up to about half, so that error may not all be the method's. Strained films, GaN's piezoelectric constants and hosts other than AlN, GaN and ZnO weren't checked against measurements.", "Against denser k-meshes, in three alloys, the semilocal permittivities, stiffnesses and e33 moved by 0.2% at most, and the shears' e by under 2%.", "In 8 polar cells VASP, along our DFT code's patterns of shifts, differed on average by 12.6% in the ions' part of ε33, 1.2% in e33 and 0.3% in C33.", "In 12 nitride alloys, the standard deviation between two or three quasi-random arrangements was 0 to 8% in e33, 1 to 12% in d33f and 0 to 5% in ε33."], "phases": {"wurtzite": {"static_permittivity_33": {"r²SCAN+rVV10": 11.92, "r²SCAN": 11.97, "PBEsol": 12.68, "LDA": 12.41, "HSE06": 11.94}, "static_permittivity_11": {"r²SCAN+rVV10": 9.39, "r²SCAN": 9.42, "PBEsol": 9.92, "LDA": 9.73, "HSE06": 9.29}, "optical_permittivity_33": {"r²SCAN+rVV10": 5.05, "r²SCAN": 5.03, "PBEsol": 5.53, "LDA": 5.45, "HSE06": 4.86}, "optical_permittivity_11": {"r²SCAN+rVV10": 4.93, "r²SCAN": 4.9, "PBEsol": 5.37, "LDA": 5.31, "HSE06": 4.73}, "e33_C_per_m2": {"r²SCAN+rVV10": 1.93, "r²SCAN": 1.87, "PBEsol": 2.04, "LDA": 2.12, "HSE06": 1.93}, "e31_C_per_m2": {"r²SCAN+rVV10": -0.74, "r²SCAN": -0.71, "PBEsol": -0.75, "LDA": -0.78, "HSE06": -0.73}, "e15_C_per_m2": {"r²SCAN+rVV10": -0.37, "r²SCAN": -0.35, "PBEsol": -0.37, "LDA": -0.39, "HSE06": -0.36}, "d33_pm_per_V": {"r²SCAN+rVV10": 12.0, "r²SCAN": 11.5, "PBEsol": 14.4, "LDA": 14.5, "HSE06": 12.1}, "d31_pm_per_V": {"r²SCAN+rVV10": -5.1, "r²SCAN": -4.9, "PBEsol": -6.0, "LDA": -6.1, "HSE06": -5.1}, "d15_pm_per_V": {"r²SCAN+rVV10": -4.1, "r²SCAN": -3.9, "PBEsol": -4.4, "LDA": -4.5, "HSE06": -4.0}, "d33f_pm_per_V": {"r²SCAN+rVV10": 7.29, "r²SCAN": 7.08, "PBEsol": 8.44, "LDA": 8.38, "HSE06": 7.37}, "e31f_C_per_m2": {"r²SCAN+rVV10": -1.63, "r²SCAN": -1.55, "PBEsol": -1.76, "LDA": -1.85, "HSE06": -1.62}, "thickness_coupling_kt2_percent": {"r²SCAN+rVV10": 11.8, "r²SCAN": 11.1, "PBEsol": 13.3, "LDA": 13.9, "HSE06": 11.9}, "C33_GPa": {"r²SCAN+rVV10": 265, "r²SCAN": 264, "PBEsol": 242, "LDA": 253, "HSE06": 262}, "C11_GPa": {"r²SCAN+rVV10": 295, "r²SCAN": 294, "PBEsol": 278, "LDA": 292, "HSE06": 294}, "C12_GPa": {"r²SCAN+rVV10": 137, "r²SCAN": 134, "PBEsol": 133, "LDA": 141, "HSE06": 134}, "C13_GPa": {"r²SCAN+rVV10": 122, "r²SCAN": 119, "PBEsol": 120, "LDA": 127, "HSE06": 120}, "C44_GPa": {"r²SCAN+rVV10": 90, "r²SCAN": 90, "PBEsol": 84, "LDA": 87, "HSE06": 91}, "sound_speed_along_c_km_per_s": {"r²SCAN+rVV10": 7.51, "r²SCAN": 7.49, "PBEsol": 7.25, "LDA": 7.35, "HSE06": 7.48}, "gap_eV": {"r²SCAN+rVV10": 3.53, "r²SCAN": 3.57, "PBEsol": 2.99, "LDA": 3.04, "HSE06": 4.25}, "lattice_constants_A": {"r²SCAN+rVV10": [3.274, 5.107], "r²SCAN": [3.279, 5.119], "PBEsol": [3.281, 5.103], "LDA": [3.254, 5.058], "HSE06": [3.28, 5.109]}, "what_explains_them_in_r²SCAN+rVV10": {"c_over_a": 1.56, "mean_u": 0.3896, "least_and_most_buckling_of_a_column_A": [0.21, 0.71], "volume_per_cation_site_A3": 23.7, "density_g_per_cm3": 5.328, "by_element": {"Al": {"coordination": 4.0, "bond_A": 1.912, "bader_charge_e": 2.49, "born_charge_11_33_e": [2.61, 2.71], "shift_against_N_pm_per_MV_per_cm": 0.26, "shift_against_N_pm_per_percent_of_strain": 0.87}, "Er": {"coordination": 4.0, "bond_A": 2.204, "bader_charge_e": 1.9, "born_charge_11_33_e": [3.01, 3.28], "shift_against_N_pm_per_MV_per_cm": 0.45, "shift_against_N_pm_per_percent_of_strain": 2.26}, "N": {"coordination": 3.6, "bond_A": 1.942, "bader_charge_e": -2.34, "born_charge_11_33_e": [-2.71, -2.85]}}, "largest_shear_stress_that_the_held_shape_leaves_GPa": 1.7, "effective_polar_frequency_11_33_per_cm": [582, 493], "ions'_part_of_the_permittivity_33": {"linear": 6.87, "between fields of ±1 MV/cm": 6.86}, "with_the_ions_clamped": {"e33_C_per_m2": -0.5, "C33_GPa": 390}, "ions'_part_of_e33_C_per_m2": {"linear": 2.43, "between strains of ±0.5%": 2.43}}}}, "changes": {"from": "AlN, stress-free", "the wurtzite phase's static permittivity along c": {"r²SCAN+rVV10": 2.77, "r²SCAN": 2.8, "PBEsol": 2.89, "LDA": 2.88, "HSE06": 2.79, "methods_agree_on_the_sign": "yes"}, "the wurtzite phase's e33, in C/m²": {"r²SCAN+rVV10": 0.42, "r²SCAN": 0.41, "PBEsol": 0.45, "LDA": 0.48, "HSE06": 0.4, "methods_agree_on_the_sign": "yes"}, "the wurtzite phase's d33 with its plane clamped, in pm/V": {"r²SCAN+rVV10": 3.37, "r²SCAN": 3.27, "PBEsol": 3.96, "LDA": 3.95, "HSE06": 3.35, "methods_agree_on_the_sign": "yes"}, "the wurtzite phase's thickness coupling kt², in %": {"r²SCAN+rVV10": 5.0, "r²SCAN": 4.7, "PBEsol": 5.7, "LDA": 6.0, "HSE06": 4.8, "methods_agree_on_the_sign": "yes"}, "the wurtzite phase's C33, in GPa": {"r²SCAN+rVV10": -119, "r²SCAN": -120, "PBEsol": -112, "LDA": -118, "HSE06": -119, "methods_agree_on_the_sign": "yes"}}, "r²SCAN+rVV10_structure_of_the_wurtzite_phase": {"cell_A": [[9.822, 0.0, 0.0], [0.0, 11.341, 0.0], [0.0, 0.0, 10.215]], "fractional_positions": {"Al": "0.9997 0.0064 0.9975; 0.1580 0.2530 0.0033; 0.9964 0.1616 0.2497; 0.1600 0.4117 0.2442; 0.9898 0.0028 0.5028; 0.1439 0.2561 0.4987; 0.9907 0.1705 0.7505; 0.1514 0.4156 0.7534; 0.9987 0.4991 0.9948; 0.0037 0.6738 0.2559; 0.1516 0.9230 0.2631; 0.9904 0.4977 0.5056; 0.1495 0.7555 0.5068; 0.9850 0.6629 0.7439; 0.1535 0.9200 0.7458; 0.3258 0.1771 0.2688; 0.5068 0.4064 0.2640; 0.5131 0.2469 0.4933; 0.3320 0.4940 0.0089; 0.5038 0.7479 0.9955; 0.5122 0.9242 0.2634; 0.5161 0.7512 0.5091; 0.5099 0.9098 0.7430; 0.8374 0.2466 0.9955; 0.6740 0.1576 0.2648; 0.6796 0.9955 0.5047; 0.8337 0.2495 0.5072; 0.6784 0.1621 0.7419; 0.8400 0.4169 0.7529; 0.6659 0.5028 0.9963; 0.8378 0.7465 0.9946; 0.8424 0.9195 0.2549; 0.6815 0.5029 0.5096; 0.8342 0.7507 0.5044; 0.6817 0.6718 0.7533; 0.8440 0.9139 0.7459", "Er": "0.1431 0.7518 0.9933; 0.3330 0.9971 0.0115; 0.5088 0.2575 0.0135; 0.3332 0.9935 0.4831; 0.3229 0.1647 0.7344; 0.5082 0.4154 0.7354; 0.3336 0.6735 0.2413; 0.3219 0.4934 0.4815; 0.3309 0.6732 0.7427; 0.6782 0.9918 0.9926; 0.8423 0.4116 0.2427; 0.6714 0.6729 0.2399", "N": "0.0001 0.0040 0.1890; 0.1574 0.2477 0.1934; 0.9916 0.1634 0.4387; 0.1284 0.4084 0.4264; 0.9961 0.0090 0.6888; 0.1334 0.2618 0.6839; 0.9988 0.1693 0.9402; 0.1623 0.4164 0.9449; 0.0240 0.5194 0.1788; 0.1508 0.7686 0.2069; 0.9945 0.6622 0.4449; 0.1349 0.9113 0.4451; 0.9973 0.5009 0.6927; 0.1344 0.7594 0.6962; 0.9712 0.6481 0.9254; 0.1504 0.9332 0.9284; 0.3306 0.0063 0.2399; 0.5040 0.2403 0.2316; 0.3239 0.1949 0.4570; 0.5276 0.4123 0.4530; 0.3326 0.9714 0.7003; 0.5214 0.2313 0.6778; 0.3190 0.1805 0.9500; 0.4988 0.4371 0.9463; 0.3361 0.4722 0.2065; 0.5018 0.7819 0.1762; 0.3321 0.6931 0.4698; 0.5309 0.9061 0.4450; 0.3080 0.4878 0.6915; 0.5291 0.7515 0.6908; 0.3410 0.6578 0.9726; 0.5010 0.8971 0.9233; 0.6735 0.9996 0.2109; 0.8309 0.2264 0.1833; 0.6772 0.1597 0.4498; 0.8322 0.4134 0.4588; 0.6776 0.9959 0.6962; 0.8333 0.2529 0.6932; 0.6851 0.1731 0.9247; 0.8338 0.4130 0.9499; 0.6489 0.4875 0.1808; 0.8579 0.7630 0.1818; 0.6733 0.6635 0.4548; 0.8368 0.9132 0.4437; 0.6953 0.5141 0.6958; 0.8352 0.7544 0.6893; 0.6708 0.6683 0.9498; 0.8622 0.9024 0.9313"}}, "run_times": ["one phase's search with PET-MAD, and its r²SCAN+rVV10 relaxations in our DFT code (96 atoms): 186 s on 4 vCPUs (AMD EPYC).", "one phase's search with PET-MAD, and its r²SCAN+rVV10 relaxations in our DFT code (96 atoms): 154 s on 8 vCPUs (AMD EPYC).", "r²SCAN+rVV10 relaxations and responses to fields and strains, for 1 phase, in our DFT code (96 atoms): 922 s on 8 vCPUs (AMD EPYC).", "the phases relaxed again in r²SCAN, in our DFT code, with steps from PET-MAD (96 atoms): 43 s on 4 vCPUs (AMD EPYC).", "r²SCAN relaxations and responses to fields and strains, for 1 phase, in our DFT code (96 atoms): 584 s on 8 vCPUs (AMD EPYC).", "the phases relaxed again in PBEsol, in our DFT code, with steps from PET-MAD (96 atoms): 51 s on 4 vCPUs (AMD EPYC).", "PBEsol relaxations and responses to fields and strains, for 1 phase, in our DFT code (96 atoms): 433 s on 8 vCPUs (AMD EPYC).", "the phases relaxed again in LDA, in our DFT code, with steps from PET-MAD (96 atoms): 44 s on 4 vCPUs (AMD EPYC).", "LDA relaxations and responses to fields and strains, for 1 phase, in our DFT code (96 atoms): 470 s on 8 vCPUs (AMD EPYC).", "HSE06 relaxations and responses to fields and strains, for 1 phase, in our DFT code (96 atoms): 134 s on one H200."]}